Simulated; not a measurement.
{"subject": "a clean grain boundary", "material": "Sn (β-tin)", "boundary": "(101)[010] symmetric tilt boundary", "method": "Plane-wave PAW DFT in our DFT code, at 0 K, without vibrations or spin–orbit coupling. The cell is a periodic bicrystal of 20 atoms, with two equivalent boundaries about 14 Å apart. r²SCAN relaxed its atoms (to 0.01 eV/Å, from a shaken start in place of the program's test for saddles) and its third vector, with the other two held at r²SCAN's bulk lattice. The boundary's energy is the bicrystal's excess over the perfect crystal, on the same k-points in the plane. The work of separation is the energy to part one boundary into two faces in the same repeat, so it has no plastic work and no larger reconstruction. The faces are as the cut leaves them, and may keep part of the boundary. r²SCAN relaxed the faces on a coarser mesh, and their energy is on the bicrystal's. The values in PBEsol and RPBE are single points on r²SCAN's structures, scaled evenly to each method's own bulk volume. The bicrystal's mesh has 741 k-points, a Gaussian smearing of 0.15 eV is extrapolated to none, and the smooth cutoff's middle is 450 eV in r²SCAN, 450 eV in PBEsol and 450 eV in RPBE. The search for lower electronic states was on for these energies.", "search": "Potentials only proposed the structures. 8,170 trials, many with annealing, varied the grains' slide and the boundary's number of atoms, in repeats of up to 5 coincidence cells. Most ran on the learned potential NEP89, and the learned potential PET-MAD ranked the best. The first two searches, which were independent, ended on the same energy. r²SCAN relaxed 4 candidates, and this is the lowest that ended soundly, or the simplest within 0.003 J/m² plus 0.7% of it. The cut is the weakest that the potential found among 7 flat and wavy ones.", "lab_check": "This sort missed its lab check, of clean boundaries in metals. The median of three of our higher-energy boundaries stood for a polycrystal. The energies were measured hot, and ours are at 0 K. Works of separation are unchecked.", "our_tests": "These are of samples from all our crystals. Of 62 boundaries searched again, about three times as long and from other seeds, 4 fell by 3 to 5% in energy and no other by over 1%. In 30, grains 1.7 times as thick changed the energy by 1.3% on average (at most 6.5%), and the excess volume by 0.03 Å (10% of its mean). Relaxing 13 again, with no symmetry and the program's own tolerances and test for saddles, left 12 within 0.5%, while one grain of the other transformed. On six, VASP's r²SCAN was within 3% of our DFT code's in the work of separation, and in the energy within 4%, or 0.003 J/m² for a twin of 0.02.", "doubts": ["In our r²SCAN single points α-tin lies about 0.12 eV an atom below β-tin, and the simple hexagonal form only 0.006 above, so open or wide cores may be favoured.", "Some of these results are doubtful; see the notes after them."], "geometry": {"relation": "The upper grain is the lower one turned by 180° about the boundary's normal.", "disorientation_deg": 57, "lower_grain's_directions": {"x": "[010]", "y": "[-101]"}, "r²SCAN_lattice_constants_A": [5.883, 5.883, 3.189], "in_series": ["symmetric tilt about [010], at 57° (the tilt angle, which is 0° on (001))", "twins by 180° about the boundary's normal"]}, "boundary_energy_J_m2": {"r²SCAN": 0.081, "PBEsol": 0.089, "RPBE": 0.055}, "work_of_separation_J_m2": {"r²SCAN": 0.84, "PBEsol": 1.0, "RPBE": 0.55}, "agreement": "The methods agree on the sign of the boundary's energy, and span 42% of r²SCAN's value. The methods agree on the sign of the work of separation, and span 54% of r²SCAN's value.", "r²SCAN_plain_faces": {"about": "r²SCAN relaxed the perfect crystal's slab, 14 Å thick or more and in its smallest repeat, at the flat cut on this plane that the potential found weakest. Where the grains' planes differ, it's the mean of their two slabs. The work to those faces is the work of that cleaving less the boundary's energy. ", "work_of_cleaving_the_perfect_crystal_J_m2": 0.88, "work_of_separation_to_those_faces_J_m2": 0.8}, "r²SCAN_form": {"about": "A bond joins atoms within 4.12 Å. An atom is disturbed if its nearest shells, of twelve or more atoms, lie, as a root mean square, over a tenth of the shortest bond from their places in either grain. A hole's radius is the distance from its middle to the nearest nucleus. Counts are for one boundary.", "excess_volume_A3_per_A2": -0.05, "repeat_in_coincidence_cells": 1, "repeat's_area_A2": 19.7, "the_boundary's_plane_is": "no mirror or glide plane", "disturbed_atoms_per_nm2": 15.2, "net_bonds_missing_per_nm2": 0.0, "bonds_cut_in_separation_per_nm2": 30.5, "shortest_distances_A": {"bicrystal": {"Sn–Sn": 2.97}, "bulk": {"Sn–Sn": 3.05}}, "roomiest_hole's_radius_A": {"bicrystal": 2.34, "bulk": 2.27}}, "r²SCAN_sites": {"about": "The 8 most disturbed of the boundary's unlike sites, and then the bulk's.", "columns": ["element", "height_over_the_boundary_A", "in_each_repeat", "bonds", "shortest_bond_A", "mean_bond_A", "voronoi_volume_A3", "bader_charge_e"], "rows": [["Sn", -1.44, 1, 10, 3.02, 3.4, 28.0, -0.01], ["Sn", 0.95, 1, 10, 2.97, 3.37, 26.8, 0.02], ["Sn", 1.12, 1, 10, 2.97, 3.42, 27.5, -0.01], ["Sn", -2.11, 1, 10, 3.02, 3.37, 27.8, -0.01], ["Sn", 3.54, 1, 10, 3.02, 3.41, 27.7, -0.01], ["Sn", 4.16, 1, 10, 3.02, 3.37, 27.6, 0.0], ["Sn", -4.79, 1, 10, 3.01, 3.38, 27.4, -0.01], ["Sn", -4.3, 1, 10, 3.01, 3.36, 27.2, 0.01], ["Sn", "bulk", null, 10, 3.05, 3.37, 27.6, 0.0]]}, "r²SCAN_other_forms": [{"repeat_in_coincidence_cells": 1, "boundary_energy_J_m2": 0.111, "excess_volume_A3_per_A2": 0.13}], "r²SCAN_structure": {"about": "The relaxed bicrystal, in Cartesian Å. One boundary lies at z = 13.97, and the other at about 0.", "cell": [[2.942, 3.346, 0.0], [-2.942, 3.346, 0.0], [0.0, 0.0, 27.939]], "atoms": ["Sn -1.47 2.35 0.95", "Sn 1.47 2.71 1.12", "Sn -1.47 4.16 3.54", "Sn 1.47 4.45 4.16", "Sn 1.47 2.28 6.32", "Sn -1.47 2.63 6.89", "Sn 1.47 3.91 9.18", "Sn -1.47 4.27 9.67", "Sn -1.47 2.12 11.86", "Sn 1.47 2.34 12.53", "Sn 1.47 4.34 14.92", "Sn -1.47 3.99 15.09", "Sn 1.47 2.53 17.51", "Sn -1.47 2.25 18.13", "Sn -1.47 4.41 20.29", "Sn 1.47 4.06 20.86", "Sn -1.47 2.78 23.15", "Sn 1.47 2.42 23.64", "Sn 1.47 4.57 25.83", "Sn -1.47 4.35 26.49"]}, "notes_on_the_results": {"doubts": ["With all its atoms free, the cleaved cell's thin grains or its second boundary changed, and r²SCAN's work of separation was 0.80 J/m². So the half of it around that boundary was held, which can leave the work a few per cent high.", "The grains are distorted even in their middles (an atom's neighbours lie up to 0.16 Å from their places), so the two boundaries interact. ", "Its other forms may differ from it only in their grains' thickness.", "So small an energy is sensitive to the k-points. "]}, "run_times": ["search for the boundary's low forms, on the learned potential NEP89 (in LAMMPS) and the learned potential PET-MAD, 2 runs: 754 to 829 s each on 16 vCPUs (AMD EPYC).", "r²SCAN relaxation of the bulk, in our DFT code (2 atoms): 117 s on 16 vCPUs (AMD EPYC).", "r²SCAN relaxation of one form of the boundary, with single points of it and of the perfect crystal, in our DFT code, 4 runs (20 to 24 atoms): 174 to 1,209 s each on 8 vCPUs (AMD EPYC, AMD EPYC 9755, Intel Xeon).", "r²SCAN single points of the bicrystal and the perfect crystal, in our DFT code, 5 runs (20 to 24 atoms): 128 to 928 s each on 8 vCPUs (Intel Xeon).", "search for the weakest cut, on the learned potential PET-MAD, 2 runs (20 atoms): 28 to 33 s each on 16 vCPUs (AMD EPYC).", "r²SCAN relaxation and single point of the cleaved cell, in our DFT code, 3 runs (10 to 20 atoms): 221 to 396 s each on 8 vCPUs (Intel Xeon).", "PBEsol relaxation of the bulk, in our DFT code (2 atoms): 77 s on 16 vCPUs (AMD EPYC).", "PBEsol single points of the bicrystal and the perfect crystal, in our DFT code (20 atoms): 671 s on 8 vCPUs (Intel Xeon).", "PBEsol single point of the cleaved cell, in our DFT code (20 atoms): 210 s on 8 vCPUs (Intel Xeon).", "RPBE relaxation of the bulk, in our DFT code (2 atoms): 103 s on 16 vCPUs (AMD EPYC).", "RPBE single points of the bicrystal and the perfect crystal, in our DFT code (20 atoms): 225 s on 8 vCPUs (AMD EPYC).", "RPBE single point of the cleaved cell, in our DFT code (20 atoms): 370 s on 8 vCPUs (Intel Xeon).", "search for the perfect crystal's weakest flat cut, on the learned potential PET-MAD (10 atoms): 17 s on 8 vCPUs (AMD EPYC)."]}